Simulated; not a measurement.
{"formula": "Sr2Pd3Bi4", "space_group": "I4/mmm", "property": "electric field gradients and quadrupole couplings", "method": {"name": "r²SCAN+rVV10", "program": "our DFT code", "known_error": "In our tests on 74 crystals, 83 quadrupole couplings of various elements lay typically 10% from the measured ones, and within 25% four times in five, though small ones can be far off."}, "notes": ["The gradients are for atoms at rest. Vzz is the tensor's principal value of largest size. A coupling is the size of eQVzz/h, for the isotope's tabulated quadrupole moment Q (Stone, IAEA, INDC(NDS)-0833, 2021, and for Bi arXiv:2503.19488). A site's number counts its element's sites in the structure's order. The gradients are calculated with harder PAW data than usual, which can change the gradients at elements other than Bi by about a tenth.", "Spin–orbit coupling is left out, which can move the gradients at and beside Bi. In our tests it moved some heavy elements' by next to nothing, and Bi's in Bi₂Se₃ by over half."], "caution": "Some of these results are doubtful; see the notes after them.", "values": {"sites": {"Sr1": {"Vzz_1e21_V_per_m2": -0.75, "asymmetry": 0.0, "isotope": "87Sr", "quadrupole_coupling_size_MHz": 5.52, "highest_NQR_line_MHz": 0.92}, "Sr2": {"Vzz_1e21_V_per_m2": -0.24, "asymmetry": 0.0, "isotope": "87Sr", "quadrupole_coupling_size_MHz": 1.76, "highest_NQR_line_MHz": 0.293}, "Pd1": {"Vzz_1e21_V_per_m2": -4.55, "asymmetry": 0.04, "isotope": "105Pd", "quadrupole_coupling_size_MHz": 72.6, "highest_NQR_line_MHz": 21.8}, "Pd2": {"Vzz_1e21_V_per_m2": 2.2, "asymmetry": 0.0, "isotope": "105Pd", "quadrupole_coupling_size_MHz": 35.1, "highest_NQR_line_MHz": 10.5}, "Pd3": {"Vzz_1e21_V_per_m2": -1.43, "asymmetry": 0.0, "isotope": "105Pd", "quadrupole_coupling_size_MHz": 22.8, "highest_NQR_line_MHz": 6.84}, "Bi1": {"Vzz_1e21_V_per_m2": 8.72, "asymmetry": 0.0, "Vzz_axis": "along c (towards a neighbouring Pd)", "isotope": "209Bi", "quadrupole_coupling_size_MHz": 89.0, "highest_NQR_line_MHz": 14.8}, "Bi2": {"Vzz_1e21_V_per_m2": 47.7, "asymmetry": 0.0, "Vzz_axis": "along c (towards a neighbouring Bi)", "isotope": "209Bi", "quadrupole_coupling_size_MHz": 487, "highest_NQR_line_MHz": 81.1}, "Bi3": {"Vzz_1e21_V_per_m2": -52.1, "asymmetry": 0.07, "Vzz_axis": "along c", "isotope": "209Bi", "quadrupole_coupling_size_MHz": 531, "highest_NQR_line_MHz": 88.5}}}, "structure": {"cell": {"a": 4.723, "c": 42.584}, "sites": [["Sr", "4e", 0, 0, 0.0548], ["Sr", "4e", 0, 0, 0.1874], ["Pd", "4c", 0, 0.5, 0], ["Pd", "4d", 0, 0.5, 0.25], ["Pd", "4e", 0, 0, 0.3458], ["Bi", "4e", 0, 0, 0.2824], ["Bi", "4e", 0, 0, 0.4626], ["Bi", "8g", 0, 0.5, 0.1199]], "relaxed_in": "r²SCAN+rVV10", "starting_structure": "a guess, made by putting other elements into another crystal's structure, and relaxing or resizing it with learned potentials"}, "ground_state": {"method": "r²SCAN+rVV10", "program": "our DFT code", "energy_above_hull_meV_per_atom": 0, "magnetic_order": "none"}, "notes_on_the_results": {"notes": ["By Löwdin's projections, Bi1's p orbital along the axis of Vzz holds 1.12 electrons, and the two across it 1.19 each on average; Bi2's p orbital along the axis of Vzz holds 1.00 electrons, and the two across it 1.23 each on average; Bi3's p orbital along the axis of Vzz holds 1.29 electrons, and the two across it 1.01 each on average. These counts move charge from anions to cations, so they compare only between sites with like neighbours, and to about 0.03 electron. In our tests such counts followed large changes of a gradient, but not always those of about 10%.", "The gradient at Pd1, Pd2 and Pd3 is what is left of large parts that cancel. In our repeats of gradients over 0.3 × 10²¹ V/m² that passed our other checks, our DFT code's and VASP's sizes differed by over a quarter at 3 of 36 sites of Pd and 12 of 55 of Pt.", "At Sr1, Sr2, Pd1, Pd2 and Pd3, a coarser mesh of k-points may change the gradient by up to a quarter, or by 0.04 × 10²¹ V/m² where it is small."]}, "run_times": {"this_property": ["Our DFT code, r²SCAN+rVV10 single point with electric field gradients, 2 runs (18 atoms, 800 eV cutoff): 66 s (400 k-points) and 73 s (256 k-points) on 16 vCPUs (AMD EPYC).", "Our DFT code, r²SCAN+rVV10 single point (18 atoms, 256 k-points): 34 s on 16 vCPUs (AMD EPYC).", "Together these used 46 vCPU-minutes."]}}